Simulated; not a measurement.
{"subject": "A step of wet etching: the Si–O bond of Si(OH)–O at a corner of the cube Si₈O₁₂, whose other corners bear H, attacked in water by water, with 3 further water molecules", "context": "The cluster is a free molecule that stands for one site of SiO₂, with no lattice to hold it. The etchant is met in rinses and every aqueous bath. Clusters and etchants are crossed systematically, so this needn't be a workable etch, and one step's rate isn't a film's etch rate.", "cluster_smiles": "O[Si:1]12O[SiH]3O[SiH]4O[SiH]5O[SiH](O3)O[SiH](O[SiH](O5)O[SiH](O4)O1)[O:2]2", "etchant_smiles": "[OH2:3]", "numbered_atoms": "1 is the centre, 2 leaves it, and 3 or an atom like it attacks. Protons on N, O, S and halogens are free to move, so the names are of the starting forms.", "total_charge": 0, "method": {"search": "A learned potential (OrbMol-v2), with a correction for the solvent that we fitted to DFT, searched at random for the complexes, intermediates and saddles, with protons passing directly or by way of the other molecules. It kept only paths on which the named etchant breaks the named bond, though a water may bind the centre too, and which leave the cluster's other bonds whole. So an attack by another of the molecules, on another bond or on a capping group may be faster. Most of that search ran on a quicker network that we taught to copy the potential, which then refined the lowest. All structures are closed shells, so no path by way of radicals, or of the solid's own electrons and holes, was searched.", "structures_and_vibrations": "B3LYP-D4 in PySCF, in a C-PCM continuum of water with SMD's radii (but at least 2 Å for metals), then converged the lowest candidates, followed each saddle downhill to both its ends by relaxations in short steps, and gave the vibrations, by differences of its forces. Its basis is def2-SVP on H to F, and def2-TZVP on heavier atoms without the main groups' f functions, with diffuse functions on N, chalcogens and halogens. Every structure, vibration and energy here is from DFT or beyond. ", "energies": "Final energies are single points by PySCF, in the def2-TZVPD basis with density fitting, in SMD's continuum of water at 25 °C, with SMD18's radii for Br and I and at least 2 Å for each metal. Elements past Kr have def2's scalar-relativistic core potentials, and there is no other relativity, no spin–orbit coupling and no counterpoise correction. The second continuum is C-PCM, with 1.2 times the van der Waals radii (1.32 Å for H, and at least 2.4 Å for metals) and no surface tensions. The values in a vacuum are on the same structures. There most ions with two or more negative charges don't bind their last electrons, which only the basis holds in.", "charges_and_bond_orders": "Charges, Wiberg's bond orders (both in intrinsic atomic orbitals) and frontier levels are ωB97M-V's in SMD. Atoms are numbered by their lines in that point's own structure, and angles are in degrees.", "free_energies": "A free energy adds to each method's energy the zero-point and thermal terms of a rigid rotor and harmonic oscillator, with Grimme's free-rotor entropy for soft modes, at 1 mol/L. Each state is the lowest arrangement that was found for it, with no symmetry number or entropy of conformers, so values are for one bond. Changes of conformer and of hydrogen bonds, the moves of protons away from an intermediate's centre or within the reactants' and products' complexes, and a metal's uptake of water are all taken to be fast.", "barriers_and_rates": "The barrier is the largest rise in free energy along the path, from the separate reactants, their complex, or any intermediate that is reached before that rise's top. B3LYP-D4, with estimated thermal terms, judges which minima off the path are so reached. But where such a minimum seemed deep enough to raise the barrier, and its way in lay within about 30 kJ/mol of that top, ωB97M-V at 25 °C settles it for all methods. Every method's barrier is along the path that is lowest by ωB97M-V, which needn't be its own lowest. Rates are Eyring's, with no tunnelling or recrossing. The continuum is that of pure water at 25 °C at every temperature, which is a rough stand-in for a hot or concentrated bath, and its own entropy is counted in the energy. Bringing molecules together costs a gas's entropy here, so a barrier from the separate reactants probably grows too fast with temperature, by roughly 15 kJ/mol in 100 K, and these rates give no reliable activation energy."}, "known_errors": "These calculations missed their check against measurements, in every method. On 31 measured rates of molecules in water, ωB97M-V's barriers are 13 kJ/mol (17%) off on average, which is over a hundredfold in rate. It orders 49 of 53 clearly different pairs of molecules' rates rightly, but its differences are about as far off as the measured ones are large. Against 19 etch rates of Si, Ge and their compounds, each taken as one site's barrier, it's 27 kJ/mol (30%) off, and orders only 16 of 21 clear pairs rightly, so it doesn't predict selectivities. Its 22 activation energies are 30 kJ/mol (51%) too low on average. No molecule tested an oxidation, fluoride's attack on Si, or any bond of Si or Ge but Si–O, and nothing tested HfO₂, ZrO₂, a low-k film or any III–V compound but AlN. For Si–O bonds, ωB97M-V's barriers are 13 kJ/mol (19%) too high on average for four methylsiloxanes with H₃O⁺ and OH⁻, but 30 (30%) too low against six etch rates of silica. In our own tests, three new searches in place of the one, with an earlier and less thorough way of following them up, moved 102 barriers by 4 kJ/mol (6%) on average, 13 of them by over 10, and by at most 26. Converging and vibrating the structures again in a triple-zeta basis on every atom moved 21 smaller cases' barriers by 1.2 kJ/mol (1.4%) on average, and by at most 4. The forces leave out the grid's response. Adding it, on a finer grid, moved 34 structures' free energies by 0.3 kJ/mol on average (0.4% of a typical barrier), and by at most 3.", "separate_reactants": {"about": "The zero of every level is the cluster alone at 1 mol/L, and the etchant together with its waters at 13.8 mol/L, which is pure water's 55.3 shared among such clusters, each in the continuum.", "cluster": {"centre": "Si2", "centre's_charge": 1.97, "centre's_neighbours": [{"atoms": "Si2–O21", "group": "O(Si), which leaves", "length_ang": 1.622, "bond_order": 0.72, "charge": -1.01, "hydrogen_bonds_accepted": 0}, {"atoms": "Si2–O1", "group": "OH", "length_ang": 1.62, "bond_order": 0.79, "charge": -0.9, "hydrogen_bonds_accepted": 0, "angle_from_the_leaving_atom": 106}, {"atoms": "Si2–O3", "group": "O(Si)", "length_ang": 1.626, "bond_order": 0.71, "charge": -1.01, "hydrogen_bonds_accepted": 0, "angle_from_the_leaving_atom": 110}, {"atoms": "Si2–O20", "group": "O(Si)", "length_ang": 1.626, "bond_order": 0.71, "charge": -1.01, "hydrogen_bonds_accepted": 0, "angle_from_the_leaving_atom": 110}], "highest_filled_eV": -11.339, "lowest_empty_eV": 0.742}, "etchant_with_its_waters": {"molecules": "4 H₂O", "highest_filled_eV": -11.552}}, "mechanism": "associative: the centre takes a new group, and the bond breaks afterwards", "lowest_path_found": [{"point": "the reactants' complex", "molecules": "Si₈H₈O₁₃ + 4 H₂O", "free_energy_at_25_C_kJ_per_mol": {"ωB97M-V": 12.9, "PBE0-D3(BJ)": 9.3, "r²SCAN-D4": 8.6, "LC-ωPBE-D3(BJ)": 12.5, "ωB97M-V in C-PCM": 15.2}, "energy_without_thermal_terms_by_ωB97M-V_kJ_per_mol": -37.1, "centre": "Si2", "centre's_charge": 1.95, "centre's_neighbours": [{"atoms": "Si2–O21", "group": "O(Si), which leaves", "length_ang": 1.631, "bond_order": 0.7, "charge": -1.01, "hydrogen_bonds_accepted": 0}, {"atoms": "Si2–O1", "group": "OH", "length_ang": 1.611, "bond_order": 0.81, "charge": -0.93, "hydrogen_bonds_accepted": 0, "angle_from_the_leaving_atom": 111}, {"atoms": "Si2–O3", "group": "O(Si)", "length_ang": 1.627, "bond_order": 0.72, "charge": -1.01, "hydrogen_bonds_accepted": 0, "angle_from_the_leaving_atom": 109}, {"atoms": "Si2–O20", "group": "O(Si)", "length_ang": 1.627, "bond_order": 0.7, "charge": -1.01, "hydrogen_bonds_accepted": 0, "angle_from_the_leaving_atom": 108}]}, {"point": "saddle 1", "what": "Between the two ends of its descents, Si2–O24 forms.", "unstable_mode_per_cm": "126i", "that_mode_mostly_changes": ["Si2–O24"], "free_energy_at_25_C_kJ_per_mol": {"ωB97M-V": 57.6, "PBE0-D3(BJ)": 61.9, "r²SCAN-D4": 58.8, "LC-ωPBE-D3(BJ)": 59.0, "ωB97M-V in C-PCM": 62.3}, "energy_without_thermal_terms_by_ωB97M-V_kJ_per_mol": 2.8, "centre": "Si2", "centre's_charge": 1.91, "centre's_neighbours": [{"atoms": "Si2–O21", "group": "O(Si), which leaves", "length_ang": 1.635, "bond_order": 0.7, "charge": -1.0, "hydrogen_bonds_accepted": 0}, {"atoms": "Si2–O1", "group": "OH", "length_ang": 1.652, "bond_order": 0.73, "charge": -0.87, "hydrogen_bonds_accepted": 1, "angle_from_the_leaving_atom": 119}, {"atoms": "Si2–O3", "group": "O(Si)", "length_ang": 1.632, "bond_order": 0.69, "charge": -1.0, "hydrogen_bonds_accepted": 0, "angle_from_the_leaving_atom": 116}, {"atoms": "Si2–O20", "group": "O(Si)", "length_ang": 1.677, "bond_order": 0.64, "charge": -1.01, "hydrogen_bonds_accepted": 0, "angle_from_the_leaving_atom": 100}, {"atoms": "Si2–O24", "group": "OH₂", "length_ang": 2.269, "bond_order": 0.22, "charge": -0.75, "hydrogen_bonds_accepted": 0, "angle_from_the_leaving_atom": 80}]}, {"point": "intermediate 1", "what": "an adduct", "molecules": "Si₈H₁₀O₁₄ + 3 H₂O", "free_energy_at_25_C_kJ_per_mol": {"ωB97M-V": 56.6, "PBE0-D3(BJ)": 59.6, "r²SCAN-D4": 55.3, "LC-ωPBE-D3(BJ)": 57.4, "ωB97M-V in C-PCM": 61.4}, "energy_without_thermal_terms_by_ωB97M-V_kJ_per_mol": -1.4, "centre": "Si2", "centre's_charge": 1.9, "centre's_neighbours": [{"atoms": "Si2–O21", "group": "O(Si), which leaves", "length_ang": 1.655, "bond_order": 0.66, "charge": -1.01, "hydrogen_bonds_accepted": 0}, {"atoms": "Si2–O1", "group": "OH", "length_ang": 1.658, "bond_order": 0.74, "charge": -0.91, "hydrogen_bonds_accepted": 0, "angle_from_the_leaving_atom": 122}, {"atoms": "Si2–O3", "group": "O(Si)", "length_ang": 1.71, "bond_order": 0.59, "charge": -1.02, "hydrogen_bonds_accepted": 0, "angle_from_the_leaving_atom": 96}, {"atoms": "Si2–O20", "group": "O(Si)", "length_ang": 1.649, "bond_order": 0.66, "charge": -1.01, "hydrogen_bonds_accepted": 0, "angle_from_the_leaving_atom": 116}, {"atoms": "Si2–O23", "group": "OH₂", "length_ang": 2.0, "bond_order": 0.34, "charge": -0.71, "hydrogen_bonds_accepted": 0, "angle_from_the_leaving_atom": 84}], "imaginary_modes_counted_as_real_per_cm": ["22i"]}, {"point": "saddle 2", "what": "Between the two ends of its descents, Si2–O21 breaks, H35 moves from O22 to O23, H37 moves from O23 to O21, H40 moves from O25 to O22 and H41 moves from O24 to O25.", "unstable_mode_per_cm": "315i", "that_mode_mostly_changes": ["O21–H37", "O23–H37"], "free_energy_at_25_C_kJ_per_mol": {"ωB97M-V": 97.9, "PBE0-D3(BJ)": 97.4, "r²SCAN-D4": 86.6, "LC-ωPBE-D3(BJ)": 96.0, "ωB97M-V in C-PCM": 103.4}, "energy_without_thermal_terms_by_ωB97M-V_kJ_per_mol": 45.7, "centre": "Si2", "centre's_charge": 1.88, "centre's_neighbours": [{"atoms": "Si2–O21", "group": "O(Si), which leaves", "length_ang": 2.016, "bond_order": 0.35, "charge": -0.95, "hydrogen_bonds_accepted": 1}, {"atoms": "Si2–O1", "group": "OH", "length_ang": 1.66, "bond_order": 0.74, "charge": -0.9, "hydrogen_bonds_accepted": 0, "angle_from_the_leaving_atom": 84}, {"atoms": "Si2–O3", "group": "O(Si)", "length_ang": 1.647, "bond_order": 0.67, "charge": -1.01, "hydrogen_bonds_accepted": 0, "angle_from_the_leaving_atom": 88}, {"atoms": "Si2–O20", "group": "O(Si)", "length_ang": 1.651, "bond_order": 0.66, "charge": -1.01, "hydrogen_bonds_accepted": 0, "angle_from_the_leaving_atom": 85}, {"atoms": "Si2–O24", "group": "OH", "length_ang": 1.726, "bond_order": 0.6, "charge": -0.9, "hydrogen_bonds_accepted": 1, "angle_from_the_leaving_atom": 173}], "other_changing_bonds": [{"atoms": "O21–H37", "length_ang": 1.319, "bond_order": 0.32}, {"atoms": "O22–H35", "length_ang": 1.507, "bond_order": 0.2}, {"atoms": "O23–H35", "length_ang": 1.037, "bond_order": 0.63}, {"atoms": "O23–H37", "length_ang": 1.125, "bond_order": 0.51}]}, {"point": "the products' complex", "molecules": "Si₈H₁₀O₁₄ + 3 H₂O", "free_energy_at_25_C_kJ_per_mol": {"ωB97M-V": 18.3, "PBE0-D3(BJ)": 13.3, "r²SCAN-D4": 9.7, "LC-ωPBE-D3(BJ)": 19.3, "ωB97M-V in C-PCM": 21.0}, "energy_without_thermal_terms_by_ωB97M-V_kJ_per_mol": -35.0, "centre": "Si2", "centre's_charge": 1.95, "centre's_neighbours": [{"atoms": "Si2–O21", "group": "OH(Si), which leaves", "length_ang": 3.633, "bond_order": 0, "charge": -0.9, "hydrogen_bonds_accepted": 1}, {"atoms": "Si2–O1", "group": "OH", "length_ang": 1.633, "bond_order": 0.75, "charge": -0.9, "hydrogen_bonds_accepted": 1}, {"atoms": "Si2–O3", "group": "O(Si)", "length_ang": 1.63, "bond_order": 0.69, "charge": -1.02, "hydrogen_bonds_accepted": 0}, {"atoms": "Si2–O20", "group": "O(Si)", "length_ang": 1.628, "bond_order": 0.71, "charge": -1.01, "hydrogen_bonds_accepted": 0}, {"atoms": "Si2–O25", "group": "OH", "length_ang": 1.618, "bond_order": 0.8, "charge": -0.93, "hydrogen_bonds_accepted": 0}]}], "barrier": {"at_25_C_kJ_per_mol": {"ωB97M-V": 97.9, "PBE0-D3(BJ)": 97.4, "r²SCAN-D4": 86.6, "LC-ωPBE-D3(BJ)": 96.0, "ωB97M-V in C-PCM": 103.4}, "range_over_the_methods_kJ_per_mol": 16.8, "that_range_as_percent_of_ωB97M-V's_barrier": 17, "by_ωB97M-V_it_runs": "from the separate reactants to saddle 2", "its_parts_by_ωB97M-V_kJ_per_mol": {"energy_in_a_vacuum": 69.2, "the_continuum": -23.5, "zero_point_energy": 1.4, "thermal_enthalpy": -3.3, "minus_T_times_entropy": 54.1}, "the_same_rise_by_the_structures'_B3LYP-D4_kJ_per_mol": 97.5}, "rates": [{"celsius": 25, "barrier_by_ωB97M-V_kJ_per_mol": 97.9, "log10_of_the_rate_per_second_in_pure_water": {"ωB97M-V": -4.4, "PBE0-D3(BJ)": -4.3, "r²SCAN-D4": -2.4, "LC-ωPBE-D3(BJ)": -4.0, "ωB97M-V in C-PCM": -5.3}}, {"celsius": 80, "barrier_by_ωB97M-V_kJ_per_mol": 108.4, "log10_of_the_rate_per_second_in_pure_water": {"ωB97M-V": -3.2, "PBE0-D3(BJ)": -3.1, "r²SCAN-D4": -1.5, "LC-ωPBE-D3(BJ)": -2.9, "ωB97M-V in C-PCM": -4.0}}, {"celsius": 160, "barrier_by_ωB97M-V_kJ_per_mol": 123.8, "log10_of_the_rate_per_second_in_pure_water": {"ωB97M-V": -2.0, "PBE0-D3(BJ)": -1.9, "r²SCAN-D4": -0.6, "LC-ωPBE-D3(BJ)": -1.7, "ωB97M-V in C-PCM": -2.6}}], "another_path": {"mechanism": "associative: the centre takes a new group, and the bond breaks afterwards", "points": ["the reactants' complex", {"point": "saddle 3", "what": "Between the two ends of its descents, Si2–O25 forms, H34 moves from O22 to O23 and H41 moves from O25 to O22.", "unstable_mode_per_cm": "661i", "that_mode_mostly_changes": ["O22–H34", "O23–H34"], "free_energy_at_25_C_kJ_per_mol": {"ωB97M-V": 90.2, "PBE0-D3(BJ)": 84.6, "r²SCAN-D4": 75.1, "LC-ωPBE-D3(BJ)": 85.6, "ωB97M-V in C-PCM": 99.1}, "energy_without_thermal_terms_by_ωB97M-V_kJ_per_mol": 33.3, "note": "By ωB97M-V, with the thermal terms, it lies under a neighbouring minimum, and so is no barrier from that side.", "centre": "Si2", "centre's_charge": 1.87, "centre's_neighbours": [{"atoms": "Si2–O21", "group": "O(Si), which leaves", "length_ang": 1.69, "bond_order": 0.61, "charge": -1.0, "hydrogen_bonds_accepted": 1}, {"atoms": "Si2–O1", "group": "OH", "length_ang": 1.695, "bond_order": 0.68, "charge": -0.87, "hydrogen_bonds_accepted": 1, "angle_from_the_leaving_atom": 119}, {"atoms": "Si2–O3", "group": "O(Si)", "length_ang": 1.758, "bond_order": 0.55, "charge": -1.02, "hydrogen_bonds_accepted": 0, "angle_from_the_leaving_atom": 91}, {"atoms": "Si2–O20", "group": "O(Si)", "length_ang": 1.67, "bond_order": 0.66, "charge": -1.0, "hydrogen_bonds_accepted": 0, "angle_from_the_leaving_atom": 122}, {"atoms": "Si2–O25", "group": "OH", "length_ang": 1.784, "bond_order": 0.53, "charge": -0.86, "hydrogen_bonds_accepted": 1, "angle_from_the_leaving_atom": 87}], "other_changing_bonds": [{"atoms": "O22–H34", "length_ang": 1.223, "bond_order": 0.41}, {"atoms": "O22–H41", "length_ang": 1.041, "bond_order": 0.63}, {"atoms": "O23–H34", "length_ang": 1.202, "bond_order": 0.43}, {"atoms": "O25–H41", "length_ang": 1.501, "bond_order": 0.21}]}, {"point": "intermediate 2", "what": "an adduct", "molecules": "Si₈H₉O₁₄⁻ + H₃O⁺ + 2 H₂O", "free_energy_at_25_C_kJ_per_mol": {"ωB97M-V": 93.6, "PBE0-D3(BJ)": 90.2, "r²SCAN-D4": 82.1, "LC-ωPBE-D3(BJ)": 91.4, "ωB97M-V in C-PCM": 102.9}, "energy_without_thermal_terms_by_ωB97M-V_kJ_per_mol": 31.4, "centre": "Si2", "centre's_charge": 1.87, "centre's_neighbours": [{"atoms": "Si2–O21", "group": "O(Si), which leaves", "length_ang": 1.762, "bond_order": 0.55, "charge": -1.02, "hydrogen_bonds_accepted": 0}, {"atoms": "Si2–O1", "group": "OH", "length_ang": 1.766, "bond_order": 0.56, "charge": -0.88, "hydrogen_bonds_accepted": 1, "angle_from_the_leaving_atom": 177}, {"atoms": "Si2–O3", "group": "O(Si)", "length_ang": 1.692, "bond_order": 0.61, "charge": -1.0, "hydrogen_bonds_accepted": 1, "angle_from_the_leaving_atom": 90}, {"atoms": "Si2–O20", "group": "O(Si)", "length_ang": 1.671, "bond_order": 0.66, "charge": -1.0, "hydrogen_bonds_accepted": 0, "angle_from_the_leaving_atom": 92}, {"atoms": "Si2–O24", "group": "OH", "length_ang": 1.706, "bond_order": 0.65, "charge": -0.86, "hydrogen_bonds_accepted": 1, "angle_from_the_leaving_atom": 89}]}, {"point": "saddle 4", "what": "Between the two ends of its descents, Si2–O21 breaks, H35 moves from O22 to O23 and H37 moves from O23 to O21.", "unstable_mode_per_cm": "247i", "that_mode_mostly_changes": ["O21–H37", "O23–H37"], "free_energy_at_25_C_kJ_per_mol": {"ωB97M-V": 102.3, "PBE0-D3(BJ)": 100.5, "r²SCAN-D4": 91.4, "LC-ωPBE-D3(BJ)": 100.0, "ωB97M-V in C-PCM": 112.0}, "energy_without_thermal_terms_by_ωB97M-V_kJ_per_mol": 50.1, "centre": "Si2", "centre's_charge": 1.88, "centre's_neighbours": [{"atoms": "Si2–O21", "group": "O(Si), which leaves", "length_ang": 2.041, "bond_order": 0.33, "charge": -0.96, "hydrogen_bonds_accepted": 1}, {"atoms": "Si2–O1", "group": "OH", "length_ang": 1.669, "bond_order": 0.71, "charge": -0.87, "hydrogen_bonds_accepted": 1, "angle_from_the_leaving_atom": 83}, {"atoms": "Si2–O3", "group": "O(Si)", "length_ang": 1.649, "bond_order": 0.67, "charge": -1.01, "hydrogen_bonds_accepted": 0, "angle_from_the_leaving_atom": 87}, {"atoms": "Si2–O20", "group": "O(Si)", "length_ang": 1.652, "bond_order": 0.66, "charge": -1.0, "hydrogen_bonds_accepted": 0, "angle_from_the_leaving_atom": 85}, {"atoms": "Si2–O24", "group": "OH", "length_ang": 1.707, "bond_order": 0.64, "charge": -0.94, "hydrogen_bonds_accepted": 0, "angle_from_the_leaving_atom": 175}], "other_changing_bonds": [{"atoms": "O21–H37", "length_ang": 1.35, "bond_order": 0.3}, {"atoms": "O22–H35", "length_ang": 1.482, "bond_order": 0.22}, {"atoms": "O23–H35", "length_ang": 1.044, "bond_order": 0.62}, {"atoms": "O23–H37", "length_ang": 1.109, "bond_order": 0.53}]}, "the products' complex"], "barrier_at_25_C_kJ_per_mol": {"ωB97M-V": 102.3, "PBE0-D3(BJ)": 100.5, "r²SCAN-D4": 91.4, "LC-ωPBE-D3(BJ)": 100.0, "ωB97M-V in C-PCM": 112.0}}, "net_reaction": {"about": "That bond's reaction with the neutral reagent, between separate molecules in the continuum with no explicit water, each at 1 mol/L but for water, which is pure. Against eight measured equilibria, ωB97M-V's net reactions are 28 kJ/mol (109%) too favourable for the four in which HF replaces a borate's OH, and 6 (47%) off on average for the rest.", "smiles": "O + O[Si]12O[SiH]3O[SiH]4O[SiH]5O[SiH](O3)O[SiH](O[SiH](O5)O[SiH](O4)O1)O2 >> O[SiH]1O[SiH]2O[SiH]3O[SiH](O1)O[SiH]1O[SiH](O3)O[SiH](O2)O[Si](O)(O)O1", "free_energy_at_25_C_kJ_per_mol": {"ωB97M-V": 22.9, "PBE0-D3(BJ)": 20.4, "r²SCAN-D4": 18.2, "LC-ωPBE-D3(BJ)": 25.1, "ωB97M-V in C-PCM": 21.6}, "energy_without_thermal_terms_by_ωB97M-V_kJ_per_mol": -5.3}, "other_saddles_or_held_points": {"about": "These are the structures' own B3LYP-D4 energies, with no thermal terms, above the reactants' complex. None is on the paths above.", "list": [{"between": ["the reactants' complex", "the products' complex"], "is_a_saddle": true, "energy_kJ_per_mol": 109.7, "changing_bonds_ang": ["Si–O 2.35", "O–H 1.10", "O–H 1.03", "O–H 1.54", "O–H 1.36"]}, {"between": ["intermediate 2", "intermediate 1"], "is_a_saddle": true, "energy_kJ_per_mol": 112.4, "changing_bonds_ang": ["O–H 1.26", "O–H 1.60", "O–H 1.16"]}]}, "starts_in_the_search": 11378, "series": ["SiOH with three bridges to a siloxane cage, in which what changes is the cage", "Si(OH)–O at a corner of the cube Si₈O₁₂, whose other corners bear H with each etchant"], "structures_ang": {"the separate cluster": ["O -2.585 -3.057 -1.117", "Si -1.547 -1.897 -0.668", "O -1.271 -1.941 0.934", "Si -0.601 -1.269 2.260", "O 1.021 -1.266 2.093", "Si 2.337 -0.847 1.224", "O 2.424 0.780 1.140", "Si 1.728 2.200 0.742", "O 0.303 2.332 1.523", "Si -1.209 1.779 1.781", "O -1.126 0.269 2.392", "O -2.009 1.737 0.360", "Si -2.156 1.140 -1.150", "O -0.839 1.555 -2.018", "Si 0.783 1.553 -2.188", "O 1.457 2.229 -0.866", "O 1.303 0.013 -2.320", "Si 1.389 -1.495 -1.704", "O 2.191 -1.449 -0.285", "O -0.125 -2.044 -1.441", "O -2.243 -0.487 -1.066", "H -2.368 -3.989 -0.963", "H -0.978 -2.028 3.448", "H 3.540 -1.378 1.857", "H 2.606 3.305 1.117", "H -1.906 2.657 2.717", "H -3.359 1.670 -1.784", "H 1.159 2.307 -3.380", "H 2.081 -2.377 -2.639"], "the reactants' complex": ["O -0.218 3.260 0.237", "Si -0.597 1.698 0.341", "O -2.053 1.574 1.058", "Si -3.206 0.566 1.621", "O -3.794 -0.316 0.383", "Si -3.592 -1.347 -0.864", "O -3.031 -2.770 -0.295", "Si -1.935 -3.573 0.607", "O -1.945 -2.962 2.120", "Si -1.550 -1.689 3.062", "O -2.541 -0.441 2.720", "O -0.012 -1.257 2.732", "Si 1.086 -0.540 1.769", "O 1.389 -1.502 0.476", "Si 0.711 -2.429 -0.695", "O -0.452 -3.358 -0.036", "O 0.053 -1.450 -1.819", "Si -0.967 -0.218 -2.148", "O -2.500 -0.726 -1.904", "O -0.660 1.014 -1.133", "O 0.495 0.877 1.233", "O 2.002 3.596 -1.185", "O 3.660 0.089 -0.890", "O 2.230 1.444 -2.799", "O 3.695 2.376 0.646", "H 0.592 3.485 -0.302", "H -4.279 1.340 2.239", "H -4.865 -1.556 -1.548", "H -2.265 -4.995 0.643", "H -1.677 -2.054 4.470", "H 2.330 -0.319 2.501", "H 1.741 -3.265 -1.304", "H -0.807 0.203 -3.536", "H 2.206 4.432 -1.632", "H 3.104 2.912 0.068", "H 3.099 -0.566 -0.445", "H 2.806 1.555 -3.570", "H 2.746 0.877 -2.172", "H 2.073 2.879 -1.873", "H 3.706 0.854 -0.264", "H 3.221 2.302 1.488"], "saddle 1": ["O 1.968 2.341 -1.178", "Si 1.136 1.134 -0.418", "O -0.194 0.581 -1.185", "Si -1.587 -0.241 -1.174", "O -1.305 -1.757 -1.721", "Si -0.257 -3.007 -1.629", "O -0.510 -3.804 -0.226", "Si -0.682 -3.737 1.394", "O -1.717 -2.534 1.772", "Si -2.003 -0.929 1.862", "O -2.155 -0.330 0.354", "O -0.746 -0.209 2.607", "Si 0.813 0.281 2.586", "O 1.772 -1.039 2.672", "Si 2.127 -2.522 2.093", "O 0.767 -3.426 2.074", "O 2.698 -2.387 0.574", "Si 2.510 -1.688 -0.897", "O 1.267 -2.436 -1.656", "O 2.212 -0.116 -0.724", "O 1.099 1.095 1.216", "O -1.621 3.646 -2.258", "O 0.785 3.364 -3.532", "O -0.184 2.935 -0.016", "O -2.082 2.853 1.999", "H 2.824 2.036 -1.519", "H -2.582 0.403 -2.029", "H -0.475 -3.914 -2.753", "H -1.199 -5.009 1.890", "H -3.230 -0.689 2.617", "H 1.073 1.139 3.739", "H 3.126 -3.159 2.948", "H 3.731 -1.901 -1.674", "H -0.836 3.529 -2.848", "H -2.243 2.951 -2.523", "H 0.842 2.657 -4.192", "H 1.238 3.004 -2.738", "H -1.891 2.425 2.849", "H -0.825 2.803 0.720", "H -2.928 2.471 1.720", "H -0.739 3.186 -0.795"], "intermediate 1": ["O 0.825 -2.779 -2.255", "Si 0.620 -1.456 -1.278", "O 1.964 -1.823 -0.287", "Si 2.893 -1.651 1.001", "O 2.017 -1.710 2.388", "Si 0.827 -1.127 3.329", "O 1.112 0.450 3.652", "Si 1.379 1.955 3.085", "O 2.770 1.967 2.232", "Si 3.532 1.415 0.894", "O 3.670 -0.202 0.977", "O 2.647 1.822 -0.413", "Si 1.336 1.611 -1.359", "O 0.011 2.158 -0.552", "Si -0.848 2.127 0.840", "O 0.152 2.383 2.100", "O -1.558 0.671 0.994", "Si -1.382 -0.950 1.144", "O -0.601 -1.253 2.549", "O -0.526 -1.521 -0.093", "O 1.126 0.055 -1.724", "O -3.152 -2.358 -1.955", "O -0.877 -1.111 -2.559", "O -1.983 1.388 -2.599", "O -4.100 0.124 -1.277", "H 1.557 -3.338 -1.955", "H 3.911 -2.703 1.063", "H 0.767 -1.873 4.584", "H 1.475 2.895 4.198", "H 4.855 2.029 0.807", "H 1.497 2.402 -2.578", "H -1.870 3.170 0.795", "H -2.704 -1.572 1.205", "H -3.597 -1.519 -1.671", "H -3.674 -2.682 -2.705", "H -1.209 -0.180 -2.576", "H -1.690 -1.670 -2.393", "H -1.490 2.084 -2.132", "H -2.211 1.763 -3.464", "H -4.096 0.353 -0.336", "H -3.376 0.657 -1.675"], "saddle 2": ["O -1.956 -2.105 1.381", "Si -1.410 -0.657 0.782", "O -0.897 0.473 1.865", "Si -0.795 2.051 2.190", "O -0.918 2.919 0.809", "Si -0.226 3.273 -0.625", "O 1.369 3.532 -0.395", "Si 2.856 2.925 -0.110", "O 2.937 2.412 1.437", "Si 2.184 1.672 2.683", "O 0.686 2.308 2.845", "O 2.055 0.080 2.372", "Si 1.937 -1.159 1.315", "O 2.768 -0.744 -0.042", "Si 2.749 0.101 -1.434", "O 3.116 1.661 -1.107", "O 1.265 0.032 -2.104", "Si -0.319 0.425 -1.979", "O -0.425 2.025 -1.649", "O -1.018 -0.421 -0.805", "O 0.407 -1.520 0.915", "O -1.706 -3.000 -2.369", "O 0.279 -3.255 -0.801", "O -3.005 -0.052 0.520", "O -3.822 -1.446 -1.676", "H -1.256 -2.694 1.696", "H -1.821 2.505 3.129", "H -0.842 4.475 -1.182", "H 3.865 3.954 -0.345", "H 2.947 1.890 3.910", "H 2.607 -2.325 1.904", "H 3.735 -0.443 -2.366", "H -0.963 0.157 -3.265", "H -2.079 -3.862 -2.610", "H -0.554 -3.142 -1.409", "H 0.205 -4.122 -0.366", "H 0.339 -2.462 -0.006", "H -4.610 -1.964 -1.452", "H -3.595 -0.132 1.283", "H -2.480 -2.444 -2.078", "H -3.613 -0.921 -0.861"], "the products' complex": ["O -2.255 -1.285 -0.108", "Si -1.751 -0.012 -0.998", "O -0.669 0.818 -0.106", "Si 0.275 2.088 0.254", "O 1.090 2.537 -1.088", "Si 1.919 2.044 -2.405", "O 3.315 1.348 -1.924", "Si 4.045 0.269 -0.943", "O 3.663 0.611 0.605", "Si 2.551 0.608 1.800", "O 1.335 1.620 1.401", "O 1.972 -0.902 1.984", "Si 1.165 -2.198 1.406", "O 1.340 -2.291 -0.214", "Si 2.250 -2.232 -1.563", "O 3.511 -1.229 -1.308", "O 1.333 -1.656 -2.778", "Si 0.303 -0.508 -3.309", "O 1.032 0.950 -3.223", "O -1.028 -0.501 -2.373", "O -0.430 -2.049 1.705", "O -3.818 -0.350 2.050", "O -4.479 1.885 0.579", "O -1.412 -0.325 3.404", "O -3.020 0.891 -1.437", "H -1.580 -1.685 0.502", "H -0.503 3.221 0.753", "H 2.209 3.189 -3.264", "H 5.493 0.338 -1.123", "H 3.168 1.056 3.046", "H 1.718 -3.405 2.031", "H 2.750 -3.558 -1.923", "H -0.067 -0.793 -4.693", "H -4.387 1.129 1.207", "H -4.508 -0.930 2.408", "H -1.001 0.545 3.281", "H -5.427 1.944 0.385", "H -2.317 -0.244 3.017", "H -0.752 -1.393 2.404", "H -3.598 1.285 -0.726", "H -3.435 -0.829 1.282"], "saddle 3": ["O -2.979 0.976 -0.384", "Si -1.509 0.151 -0.571", "O -0.650 1.678 -0.422", "Si 0.635 2.501 0.035", "O 1.711 2.637 -1.206", "Si 2.406 1.851 -2.448", "O 3.604 0.895 -1.874", "Si 4.056 -0.180 -0.735", "O 3.637 0.386 0.736", "Si 2.431 0.619 1.816", "O 1.439 1.788 1.282", "O 1.601 -0.783 1.972", "Si 0.359 -1.569 1.245", "O 0.927 -2.367 -0.061", "Si 1.912 -2.394 -1.360", "O 3.291 -1.596 -1.000", "O 1.177 -1.657 -2.610", "Si 0.299 -0.370 -3.124", "O 1.303 0.921 -3.206", "O -0.921 -0.106 -2.113", "O -0.719 -0.448 0.797", "O -3.709 -2.016 1.454", "O -4.043 0.309 2.017", "O -1.686 0.907 3.111", "O -2.405 -1.391 -0.628", "H -2.841 1.935 -0.363", "H 0.282 3.860 0.462", "H 2.973 2.810 -3.395", "H 5.502 -0.381 -0.792", "H 3.005 0.992 3.107", "H -0.207 -2.532 2.190", "H 2.227 -3.776 -1.715", "H -0.203 -0.646 -4.471", "H -3.913 -0.873 1.836", "H -3.122 -2.466 2.084", "H -1.464 1.850 3.150", "H -3.817 0.663 1.112", "H -3.253 0.589 2.568", "H -1.212 0.564 2.325", "H -2.967 -1.484 -1.411", "H -3.155 -1.845 0.590"], "intermediate 2": ["O -1.004 1.455 -2.163", "Si 0.346 1.085 -1.086", "O -0.230 -0.504 -1.009", "Si -1.471 -1.369 -0.436", "O -2.491 -0.412 0.408", "Si -2.817 0.396 1.786", "O -2.238 -0.455 3.053", "Si -0.961 -0.959 3.934", "O -0.175 -2.129 3.114", "Si 0.369 -2.643 1.660", "O -0.847 -2.501 0.574", "O 1.629 -1.731 1.195", "Si 2.339 -0.250 1.086", "O 2.142 0.478 2.551", "Si 1.134 1.321 3.507", "O 0.049 0.296 4.180", "O 0.332 2.435 2.627", "Si -0.734 2.711 1.415", "O -2.094 1.853 1.739", "O -0.132 2.267 -0.006", "O 1.725 0.645 -0.081", "O 1.241 -0.219 -4.290", "O -1.268 -0.036 -4.315", "O 1.435 1.497 -2.332", "O 1.493 -2.141 -2.572", "H -1.074 2.395 -2.379", "H -2.215 -2.045 -1.499", "H -4.262 0.565 1.930", "H -1.422 -1.480 5.219", "H 0.769 -4.045 1.764", "H 3.778 -0.467 0.894", "H 1.886 1.987 4.570", "H -1.063 4.138 1.412", "H 1.391 0.534 -3.622", "H 1.420 -1.056 -3.733", "H -1.649 0.484 -5.039", "H 0.204 -0.195 -4.438", "H 2.354 1.444 -2.026", "H 2.385 -2.254 -2.209", "H -1.266 0.566 -3.505", "H 0.989 -1.663 -1.879"], "saddle 4": ["O -1.932 -2.161 1.005", "Si -1.504 -0.619 0.530", "O -1.094 0.463 1.705", "Si -1.154 2.016 2.144", "O -1.256 2.970 0.818", "Si -0.495 3.449 -0.543", "O 1.059 3.800 -0.187", "Si 2.564 3.279 0.164", "O 2.580 2.670 1.678", "Si 1.800 1.814 2.830", "O 0.254 2.340 2.921", "O 1.802 0.236 2.432", "Si 1.843 -0.932 1.288", "O 2.768 -0.371 0.044", "Si 2.753 0.538 -1.306", "O 2.981 2.104 -0.889", "O 1.313 0.393 -2.055", "Si -0.296 0.686 -2.061", "O -0.534 2.250 -1.642", "O -1.064 -0.279 -1.025", "O 0.391 -1.354 0.713", "O -1.322 -3.247 -2.635", "O 0.685 -2.951 -1.131", "O -3.117 -0.121 0.276", "O -3.383 -3.481 -0.919", "H -1.182 -2.709 1.280", "H -2.275 2.319 3.033", "H -1.156 4.636 -1.080", "H 3.509 4.389 0.065", "H 2.464 2.015 4.116", "H 2.539 -2.091 1.862", "H 3.823 0.120 -2.209", "H -0.800 0.467 -3.418", "H -2.128 -3.345 -2.056", "H -0.153 -3.045 -1.747", "H 0.871 -3.829 -0.757", "H 0.525 -2.239 -0.297", "H -2.941 -3.063 -0.141", "H -3.698 -0.253 1.037", "H -1.486 -2.465 -3.185", "H -3.551 -4.399 -0.658"]}, "run_times": ["search by a learned potential (OrbMol-v2) plus a model of solvation (41 atoms): 1,231 s on 32 vCPUs (AMD EPYC).", "convergence of saddles, with the descents to their ends, by B3LYP-D4 in C-PCM water, in PySCF, 5 runs (41 atoms): 3,662 to 7,531 s each on 32 vCPUs (AMD EPYC, Intel Xeon).", "relaxation of the lowest candidates by B3LYP-D4 in C-PCM water, in PySCF, 6 runs (29 to 41 atoms): 501 to 3,323 s each on 32 vCPUs (AMD EPYC).", "vibrations by B3LYP-D4 in C-PCM water, in PySCF, 36 runs (29 to 41 atoms): 735 to 2,371 s each on 32 vCPUs (AMD EPYC, Intel Xeon).", "def2-TZVPD single points in PySCF, in four functionals in SMD water, and in ωB97M-V also in C-PCM and a vacuum, 9 runs (41 atoms): 932 to 1,733 s each on 32 vCPUs (AMD EPYC, Intel Xeon).", "search by a learned potential (OrbMol-v2) plus a model of solvation, 3 runs (12 to 32 atoms): 287 to 800 s each on 16 vCPUs (AMD EPYC).", "relaxation of the lowest candidates by B3LYP-D4 in C-PCM water, in PySCF, 2 runs (3 to 12 atoms): 17 to 133 s each on 4 vCPUs (AMD EPYC).", "vibrations by B3LYP-D4 in C-PCM water, in PySCF, 2 runs (3 to 12 atoms): 7 to 235 s each on 4 vCPUs (AMD EPYC, Intel Xeon).", "search by a learned potential (OrbMol-v2) plus a model of solvation (3 atoms): 10 s on 4 vCPUs (AMD EPYC).", "def2-TZVPD single points in PySCF, in four functionals in SMD water, and in ωB97M-V also in C-PCM and a vacuum, 2 runs (29 to 32 atoms): 876 to 1,039 s each on 16 vCPUs (AMD EPYC, Intel Xeon).", "def2-TZVPD single points in PySCF, in four functionals in SMD water, and in ωB97M-V also in C-PCM and a vacuum, 2 runs (3 to 12 atoms): 18 to 81 s each on 4 vCPUs (AMD EPYC)."]}